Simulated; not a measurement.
{"formula": "Cu2InAlSe4", "space_group": "I-4", "property": "point defect", "of": {"defect": "interstitial H"}, "method": {"name": "HSE06 supercell at one k-point, with the atoms held where r²SCAN left them after a search in PBEsol, and corrected for its size", "program": "VASP 6.6.1, with our DFT code for the band gap and the permittivities, and pydefect 0.10.1 for the correction", "known_error": "Hydrogen's levels were 0.09 eV from measured ones on average in eight semiconductors."}, "notes": ["Charges from +1 to −1 were calculated, in a supercell of 48 atoms whose images lie 10.7 Å apart. There, at one mean-value k-point, away from Γ, VASP relaxed eleven defect structures with PBEsol, and then, with r²SCAN, the best at each charge that the defect held. A relaxation stops, often at its first step in the second functional, once it is predicted to gain under 4 meV more in the first or 8 meV in the second, and that gain is counted. One that runs out of steps may have up to 50 meV left. The size correction (after Kumagai and Oba) uses a static permittivity of 10.8 to 11.3 by axis.", "Only its likeliest places were calculated, so a lower one may have been missed. Only the nearest neighbours are listed, so longer bonds may be left out.", "The remaining notes are on the crystal's structure and ground state.", "r²SCAN puts Cu's and Ag's filled d levels too high, so such a compound's gap is typically 0.6 to 1.1 eV too narrow, and can close."], "values": {"host_band_gap_eV": 1.47, "stable_charges": [1, -1], "transition_levels": [{"charges": "+1/-1", "above_valence_band_eV": 0.98, "below_conduction_band_eV": 0.48}]}, "structure": {"cell": {"a": 5.697, "c": 11.364}, "sites": [["Cu", "2a", 0, 0, 0], ["Cu", "2c", 0, 0.5, 0.25], ["In", "2b", 0, 0, 0.5], ["Al", "2d", 0, 0.5, 0.75], ["Se", "8g", 0.2337, 0.2368, 0.8681]], "relaxed_in": "r²SCAN", "starting_structure": "a calculated one from the Materials Project"}, "ground_state": {"method": "r²SCAN", "program": "our DFT code", "energy_above_hull_meV_per_atom": 4, "magnetic_order": "none"}, "notes_on_the_results": {"notes": ["VASP then ran HSE06 on three of the defect's structures and on the perfect cell, with the atoms held. Those are the states that were stable in r²SCAN or might become so, and the hybrid hasn't tested any other charge. The valence-band top is the perfect cell's highest level, moved by r²SCAN's step from its k-point to the true top, and the gap of 1.5 eV is HSE06's by our DFT code.", "As the Fermi level rises through the gap, the defect's charge goes from +1 to −1. (+1/−1) lies 0.98 eV above the valence-band top and 0.48 eV below the conduction-band bottom. It takes more than one electron at once (negative U), and there the charge 0 lies 0.47 eV higher by a hydrogen-like estimate.", "Counting from the valence-band top, the study from r²SCAN's energies, in the same gap, has (+1/−1) at 0.98 eV.", "At a charge of +1, it has 1 Se at 1.55 Å and 1 Cu at 1.82 Å. At a charge of −1, it has 1 Al at 1.66 Å and 1 In at 2.02 Å."]}, "run_times": {"this_property": ["Our DFT code, r²SCAN single point (8 atoms, 4×4×4 k-mesh): 9 s on 4 vCPUs (Intel Xeon Platinum 8488C).", "Our DFT code, HSE06 single point (8 atoms, 75 k-points): 30 s on 16 vCPUs (Intel Xeon).", "Our DFT code, r²SCAN single point with band energies (8 atoms, 5×5×5 k-mesh, bands at 4 k-points): 11 s on 4 vCPUs (Intel Xeon 6975P-C).", "Our DFT code, r²SCAN DFPT Γ-point phonons, permittivity and Born charges with their ground state (8 atoms, 200 k-points, further k-points of its own for the field's response): 2.2 min on 16 vCPUs (AMD EPYC).", "pydefect, finite-size charge corrections, 19 runs: 1 to 3 s each on 4 vCPUs (AMD EPYC), summing to 36 s.", "Its runs, timed or not, include those on the perfect crystal, and the semilocal search for the defect's structures."]}}